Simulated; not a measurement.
{"formula": "Y6ScPd3", "space_group": "Cmc2_1", "property": "relaxed structure and formation energy", "method": {"name": "r²SCAN", "program": "dft", "known_error": "On alloys and other crystals with few anions or none in our tests, it missed measured formation enthalpies by 0.05 eV per atom and volumes by 1.5% on average. Its competing phases and elements may have used any of our builds. Put on one zero, their energies agreed within 0.13 meV per atom in nine of ten, but about one magnetic run in fifty ended in another state."}, "notes": ["A learned potential took the relaxation's first steps, and DFT finished it. No distortion of lower symmetry was looked for, except any that an order of spins or orbitals brings, so the crystal may be unstable against one.", "The hull is built from a list of measured and predicted phases of these elements, in the same method. Most of those were relaxed by a learned potential and then loosely by DFT, which in a few left the potential's cell as it was.", "In our tests the cohesive energies of 22 transition metals missed by 0.4 eV per atom on average, and a compound carries its elements' errors in proportion.", "The states at the Fermi level are averaged over about 0.1 eV.", "A label such as Y1 counts that element's sites, in the structure's order.", "The formation energy is relative to hcp Y (ferromagnetic in r²SCAN, unlike the real metal; the moments lower that metal by about 40 meV per Y atom), hcp Sc (ferromagnetic in r²SCAN, unlike the real metal; the moments lower that metal by about 40 meV per Sc atom) and fcc Pd (ferromagnetic in r²SCAN, unlike the real metal; the moments lower that metal by about 10 meV per Pd atom).", "Our list of phases has no other structure of this formula, so none was compared."], "caution": "Some of these results are doubtful; see the notes after them.", "values": {"formation_energy_eV_per_atom": -0.491, "energy_above_hull_meV_per_atom": 86, "cohesive_energy_eV_per_atom": 4.6, "band_gap_eV": 0.0, "states_at_fermi_level_per_eV_per_atom": 0.88, "unenhanced_sommerfeld_coefficient_mJ_per_K2_per_mol_of_atoms": 2.07, "density_g_per_cm3": 5.57, "volume_Å3_per_atom": 26.77, "magnetic_order": "ferromagnetic", "kind_of_order_is_decided_in_this_method": false, "net_moment_μB_per_formula_unit": 0.33, "dimensions_of_bonding": 3, "is_polar": true, "nearest_neighbours_Å": {"Sc–Pd": 2.64, "Y–Pd": 2.7}, "neighbours": {"Y1": "4 Pd (2 at 3.17 and 2 at 3.18 Å), 8 Y at 3.58 to 4.01 Å and 1 Sc at 3.82 Å", "Y2": "3 Pd (1 at 2.70 and 2 at 2.74 Å), 6 Y at 3.41 to 3.65 Å and 1 Sc at 3.56 Å", "Y3": "4 Pd at 2.72 to 2.92 Å, 8 Y at 3.49 to 3.85 Å and 2 Sc at 3.53 and 3.78 Å", "Y4": "3 Pd (1 at 2.96, 1 at 3.01 and 1 at 3.43 Å, the nearest two 134° apart), 8 Y at 3.41 to 4.01 Å and 2 Sc at 3.42 and 3.68 Å", "Sc": "1 Pd at 2.64 Å and 10 Y at 3.42 to 3.82 Å [3 more Pd at 3.67 to 3.74 Å]", "Pd1": "1 Sc at 2.64 Å and 7 Y (5 at 2.70 to 2.92 and 2 at 3.43 Å)", "Pd2": "7 Y at 2.72 to 3.18 Å"}, "lowest_mixture_of_other_formulas": [{"formula": "Y3Pd", "space_group": "Pnma", "share_of_atoms": 0.6, "formation_energy_eV_per_atom": -0.481, "structure_is_from": "the Materials Project"}, {"formula": "YScPd", "space_group": "Pnma", "share_of_atoms": 0.3, "formation_energy_eV_per_atom": -0.655, "structure_is_by_analogy": true}, {"formula": "YPd", "space_group": "Cmcm", "share_of_atoms": 0.1, "formation_energy_eV_per_atom": -0.921, "structure_is_from": "the Materials Project"}], "energy_above_that_mixture_meV_per_atom": 86}, "structure": {"cell": {"a": 11.223, "b": 13.297, "c": 7.176}, "sites": [["Y", "4a", 0, 0.0392, 0], ["Y", "4a", 0, 0.2252, 0.3608], ["Y", "8b", 0.1654, 0.4635, 0.5226], ["Y", "8b", 0.2249, 0.1955, 0.6757], ["Sc", "4a", 0, 0.3209, 0.8976], ["Pd", "4a", 0, 0.4142, 0.2221], ["Pd", "8b", 0.1921, 0.101, 0.3059]], "relaxed_in": "r²SCAN", "before_relaxation": {"source": "a calculated one from the Alexandria database", "space_group": "Cmc2_1", "cell": {"a": 11.379, "b": 13.268, "c": 7.129}, "sites": [["Y", "4a", 0, 0.0416, 0], ["Y", "4a", 0, 0.2278, 0.3747], ["Y", "8b", 0.1655, 0.463, 0.5219], ["Y", "8b", 0.2282, 0.1973, 0.6786], ["Sc", "4a", 0, 0.3205, 0.8934], ["Pd", "4a", 0, 0.4158, 0.2211], ["Pd", "8b", 0.1874, 0.0987, 0.307]]}}, "notes_on_the_results": {"notes": ["The magnetic order is undecided, since a rougher run with opposed spins, which are slight within the atomic spheres, ended near or below parallel spins and wasn't followed up. DFT often gives a metal weak moments that the real one lacks, so this one's may not be real."]}, "run_times": {"relaxation_and_ground_state": ["The learned potential PET-MAD, first guess at the structure, which DFT may not use (20 atoms): 11 s on 4 vCPUs (AMD EPYC).", "r²SCAN single point, 2 runs (20 atoms): 43 s (75 k-points, light settings) and 2.1 min (16 k-points, spin-polarised) on 4 vCPUs (Intel Xeon).", "r²SCAN single point, 11 runs (20 atoms, spin-polarised): from 54 s to 3.2 min (both of those: 75 k-points, light settings) on 16 vCPUs (Intel Xeon), summing to 19 min.", "r²SCAN relaxation, 2 runs (20 atoms, 90 k-points, spin-polarised, 7 steps): 5.0 to 5.1 min each on 16 vCPUs (Intel Xeon).", "r²SCAN single point with band energies (20 atoms, 180 k-points, bands at 96 k-points, spin-polarised): 5.3 min on 16 vCPUs (Intel Xeon).", "Together these used 9.3 vCPU-hours."]}}